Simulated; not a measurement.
{"material": "amorphous Ge₃₈Sb₁₅Te₄₇", "family": "selector and phase-change alloys", "design": {"base": "Te", "second": "Sb", "second_percent": 15, "third": "Ge", "third_percent": 38, "fourth": null, "fourth_percent": 0}, "nominal_atomic_percent": {"Ge": 38.0, "Sb": 15.0, "Te": 47.0}, "method": "One cell of this glass, which learned potentials quenched from the melt and DFT then relaxed. One cell's values scatter about the glass's. The melts were cooled under a load, which was chosen to bring six trial glasses near their measured densities. So fast a quench leaves more disorder than a real glass has, and the composition may really crystallise or unmix. VASP then calculated the cells in r²SCAN+rVV10 at one k-point, without spin. A cell counts as relaxed if no force is over 0.15 eV/Å. A learned potential proposes how the ions follow a strain or a field, and directions in which it slides are pinned. That can leave one cell's modulus a fifth too high. The moduli are Voigt's averages, an upper bound. Neighbours are counted within 0.4 Å of the sum of their covalent radii but not across four-membered rings, and their means are over the atoms. The mean bond length averages each kind of bond's median. The formation energy is from the elements' crystals and molecules, whose runs had their own cutoff and k-meshes, with no correction. The electrons' responses are plain r²SCAN's. The spectrum is of independent electrons on a finer mesh, with the empty bands raised by HSE06's shift. Tauc's line is fitted where α is 100,000 to 400,000 per cm. The index is at 1550 nm, from that spectrum alone. The index leaves out the defects' absorption, below the Tauc gap or under 0.25 eV in r²SCAN. A nearly gapless cell's index can be a fifth from the others'.", "check_against_measurements": {"summary": "Against measurements on chalcogenide films and glasses, this method's mean error, and its root-mean-square error in a change, were: density 3% low and 4% (32 cases, and 1 with no value); Young's modulus 14% low and 20% (32 cases); index 7% high and 11% (18 cases); dielectric constant κ 4% high and 24% (8 cases, and 2 with no value); Tauc gap 22% low and 29% (27 cases). Over amorphous materials of all sorts, they were 1% high and 2% for 50 bond lengths, and 1% high and 13% for 53 coordination numbers. Between like materials the Tauc gap did no better than predicting no change. There were too few cases to judge dielectric constant κ. No formation energy or thermal conductivity was compared.", "properties": {"density": {"bar": "met", "least_change_taken_as_resolved": "10%"}, "Young's modulus": {"bar": "missed, with an error in a change of 20%, against a bar of 13% and 44% for predicting no change", "least_change_taken_as_resolved": "22%"}, "refractive index": {"bar": "missed, with an error in a change of 11%, against a bar of 3.5% and 22% for predicting no change", "least_change_taken_as_resolved": "13%"}, "mean bond length": {"bar": "missed, with an error in a change of 2.7% among films, against a bar of 2% and 22% for predicting no change", "least_change_taken_as_resolved": "4%"}, "mean coordination number": {"bar": "missed, with an error in a change of 13% (15% among films), against a bar of 10% and 69% for predicting no change", "least_change_taken_as_resolved": "17%"}}, "failed": {"Tauc gap, between like materials": "an error in a change of 29%, against a bar of 9% and 24% for predicting no change"}}, "atoms_in_the_cell": {"Ge": 39, "Sb": 16, "Te": 48}, "density_g_per_cm3": 5.688, "youngs_modulus_gpa": 27.914, "mean_coordination": 2.99, "mean_bond_length_angstrom": 2.77, "formation_energy_ev_per_atom": 0.081, "bulk_modulus_gpa": 22.649, "shear_modulus_gpa": 10.781, "failures": [], "structure_from_the_learned_potential": {"cubic_cell_side_angstrom": 14.634, "positions_angstrom": {"Ge": [[13.238, 9.123, 9.144], [0.758, 13.631, 11.299], [1.232, 1.562, 11.135], [3.988, 8.912, 8.1], [5.021, 10.293, 4.929], [9.126, 13.001, 12.011], [1.255, 11.313, 2.446], [8.601, 14.616, 4.944], [7.226, 1.184, 12.589], [2.999, 6.014, 1.997], [10.983, 0.281, 14.472], [14.026, 12.579, 13.111], [4.629, 14.102, 3.002], [5.949, 3.368, 9.237], [12.891, 12.689, 5.104], [1.7, 9.87, 8.454], [6.585, 13.294, 11.731], [6.211, 10.913, 10.912], [13.989, 6.069, 14.435], [4.553, 14.458, 10.277], [7.382, 11.298, 4.675], [3.046, 13.555, 13.735], [10.037, 1.708, 1.69], [7.401, 3.97, 5.716], [7.72, 4.61, 8.025], [11.138, 14.501, 4.646], [0.906, 7.032, 11.371], [10.295, 12.61, 2.694], [6.084, 8.365, 1.763], [11.948, 3.467, 5.561], [13.985, 0.981, 7.779], [14.05, 4.436, 9.063], [2.326, 2.409, 0.395], [6.909, 7.007, 10.773], [12.877, 10.951, 7.148], [6.839, 1.599, 5.77], [13.574, 4.124, 1.41], [12.23, 10.773, 12.563], [4.104, 5.347, 13.232]], "Sb": [[9.554, 10.074, 3.616], [9.557, 9.589, 8.987], [3.461, 3.648, 8.148], [1.733, 12.824, 7.084], [6.805, 7.586, 4.22], [9.531, 6.877, 0.818], [4.209, 6.386, 7.024], [14.347, 6.417, 5.876], [6.63, 3.808, 11.938], [4.223, 10.042, 12.457], [9.572, 6.788, 3.752], [7.67, 4.217, 0.219], [9.928, 3.66, 9.134], [12.691, 8.729, 3.016], [13.611, 14.508, 0.291], [5.334, 5.186, 4.582]], "Te": [[8.191, 9.31, 11.59], [9.98, 0.904, 12.052], [12.177, 8.119, 0.214], [4.662, 1.784, 4.362], [2.339, 7.072, 5.004], [8.27, 9.594, 0.917], [14.495, 2.235, 13.649], [5.734, 7.469, 13.879], [12.719, 5.719, 3.469], [1.421, 3.868, 2.565], [11.407, 5.421, 7.58], [4.42, 10.309, 2.294], [7.549, 13.303, 2.881], [2.947, 12.216, 10.697], [11.272, 1.11, 7.064], [0.194, 3.63, 6.477], [10.942, 12.012, 10.313], [3.916, 7.852, 10.545], [2.018, 4.369, 10.464], [13.272, 5.595, 11.977], [6.717, 0.998, 8.349], [0.568, 7.365, 8.6], [5.854, 10.713, 8.314], [7.496, 7.22, 8.08], [8.538, 12.631, 6.654], [9.311, 3.923, 3.996], [12.478, 1.562, 3.147], [11.151, 9.187, 6.149], [13.221, 2.099, 10.154], [3.978, 1.434, 12.397], [10.664, 3.818, 0.167], [4.704, 4.104, 0.935], [14.046, 13.093, 9.033], [2.273, 14.59, 1.597], [11.277, 7.852, 10.362], [10.134, 12.417, 14.515], [0.585, 10.263, 5.971], [1.899, 6.952, 14.155], [7.224, 1.435, 0.598], [2.491, 0.84, 8.54], [9.121, 5.223, 11.438], [5.603, 12.527, 14.099], [14.544, 9.763, 11.356], [13.143, 11.807, 2.556], [1.312, 11.204, 14.328], [0.346, 14.33, 5.107], [0.785, 8.613, 2.474], [4.24, 12.853, 5.36]]}}, "structure_relaxed_by_dft": {"cubic_cell_side_angstrom": 14.711, "positions_angstrom": {"Ge": [[13.217, 9.195, 9.175], [0.793, 13.812, 11.454], [1.481, 1.625, 11.15], [3.96, 8.865, 8.162], [4.891, 10.483, 4.88], [9.277, 12.92, 12.127], [1.317, 11.452, 2.405], [8.466, 0.011, 4.834], [7.461, 1.195, 12.43], [3.202, 5.779, 2.048], [11.098, 0.223, 14.592], [14.035, 12.68, 13.164], [4.795, 0.261, 3.248], [5.995, 3.393, 9.243], [13.006, 12.769, 5.064], [1.683, 9.83, 8.53], [6.74, 13.313, 11.625], [6.161, 10.965, 10.82], [14.097, 6.098, 14.584], [4.645, 14.391, 10.395], [7.412, 11.268, 4.72], [3.124, 13.641, 13.691], [10.129, 1.623, 1.789], [7.313, 3.905, 5.633], [7.709, 4.642, 7.944], [11.199, 14.553, 4.695], [0.874, 7.224, 11.553], [10.206, 12.691, 2.744], [6.14, 8.384, 1.769], [11.886, 3.499, 5.626], [13.866, 0.969, 7.975], [14.234, 4.412, 9.368], [2.148, 2.346, 0.784], [6.96, 7.055, 10.812], [12.918, 11.141, 7.148], [6.569, 1.549, 5.876], [13.626, 4.19, 1.595], [12.271, 10.81, 12.533], [3.994, 5.425, 13.046]], "Sb": [[9.703, 10.088, 3.731], [9.532, 9.644, 9.012], [3.498, 3.622, 8.139], [1.778, 12.934, 7.113], [6.855, 7.615, 4.227], [9.572, 7.086, 0.685], [4.295, 6.306, 7.016], [14.339, 6.385, 6.049], [6.713, 3.852, 11.925], [4.207, 10.163, 12.469], [9.57, 6.83, 3.677], [7.835, 3.921, 0.139], [10.015, 3.802, 9.021], [12.894, 8.949, 3.034], [13.787, 14.622, 0.285], [5.289, 5.238, 4.474]], "Te": [[8.157, 9.428, 11.614], [10.204, 0.731, 12.083], [12.251, 8.251, 0.288], [4.036, 2.094, 5.16], [2.282, 6.947, 5.115], [8.29, 9.662, 0.892], [0.182, 2.299, 13.694], [5.937, 7.124, 14.119], [12.769, 5.82, 3.561], [1.362, 3.852, 2.831], [11.249, 5.679, 7.377], [4.482, 10.374, 2.166], [7.523, 13.166, 2.819], [2.877, 12.238, 10.779], [11.215, 1.085, 7.131], [0.033, 3.61, 6.627], [11.0, 12.04, 10.23], [3.962, 7.917, 10.652], [2.116, 4.509, 10.489], [13.339, 5.725, 12.106], [6.935, 1.045, 8.486], [0.492, 7.378, 8.758], [5.772, 10.788, 8.228], [7.477, 7.258, 8.088], [8.562, 12.748, 6.618], [9.245, 3.881, 3.917], [12.52, 1.599, 3.194], [11.185, 9.265, 6.224], [13.354, 2.104, 10.425], [4.134, 1.374, 12.381], [10.7, 3.709, 0.167], [4.387, 3.755, 0.508], [14.207, 13.17, 9.134], [2.541, 14.606, 1.662], [11.257, 7.902, 10.447], [10.399, 12.358, 14.672], [0.626, 10.387, 6.068], [1.979, 6.974, 14.373], [7.359, 1.167, 0.375], [2.82, 0.729, 8.63], [9.204, 5.358, 11.374], [5.702, 12.616, 13.994], [14.58, 9.867, 11.369], [13.304, 11.964, 2.444], [1.272, 11.261, 14.369], [0.297, 14.511, 5.249], [0.912, 8.751, 2.598], [4.307, 13.09, 5.2]]}}, "run_times": ["melt and quench on a learned NEP in LAMMPS, and an anneal on PET-MAD-S 1.6, 6 runs (97 to 103 atoms): 684 to 1,153 s each on 4 vCPUs (AMD EPYC, Intel Xeon).", "r²SCAN+rVV10 relaxation in VASP, 6 runs (97 to 103 atoms): 594 to 1,274 s each on 16 vCPUs (AMD EPYC, Intel Xeon).", "r²SCAN response to a field in VASP, with no result, 2 runs: 77 to 100 s each on 16 vCPUs (AMD EPYC).", "r²SCAN+rVV10 elastic constants in VASP, 6 runs (97 to 103 atoms): 901 to 1,356 s each on 16 vCPUs (AMD EPYC, Intel Xeon).", "HSE06 levels in VASP, 4 runs (97 to 103 atoms): 156 to 191 s each on 16 vCPUs (AMD EPYC, Intel Xeon).", "r²SCAN optical spectrum in VASP, 4 runs (97 to 103 atoms): 507 to 706 s each on 16 vCPUs (AMD EPYC, Intel Xeon).", "r²SCAN response to a field in VASP, 2 runs (103 atoms): 1,828 to 4,593 s each on 16 vCPUs (AMD EPYC, Intel Xeon).", "r²SCAN+rVV10 force constants in VASP, 2 runs (103 atoms): 599 to 694 s each on 16 vCPUs (AMD EPYC)."]}